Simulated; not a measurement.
{"molecule": "GaMe2(SiMe3)", "what": "The cross section and rate for the ionisation of dimethyl(trimethylsilyl)gallium by electrons, with its polarisability, in the gas", "formula": "C5H15GaSi", "ligands": {"Me": "methyl", "SiMe3": "trimethylsilyl"}, "about": "Each species is calculated as one molecule in vacuum, in its lowest form found. Molecules are chosen to fill series, and some have never been made.", "series": ["The ions of MMe2(SiMe3), in the gas", "The ions of Ga(SiMe3)X2, in the gas", "The ions of GaMe2X, in the gas"], "method": {"structure": "The lowest form found of the neutral, a singlet, from starts that the learned potential OrbMol-v2 proposed. It was relaxed in ωB97X-D3(BJ), in PySCF.", "cross_section": "The binary-encounter-Bethe (BEB) model of Kim and Rudd (Phys. Rev. A 50, 3954), a formula with no fitted constant, on the binding and kinetic energies of Hartree–Fock orbitals from PySCF 2.15.1. Those are in def2-TZVP. The level with the largest share (98%) of the orbital that ωB97X-D3(BJ)'s ion lacks is moved to ωB97M-V's vertical ionisation energy, as is any that lies above that, and the others keep Hartree–Fock's energies, which are often too deep. The rates depend strongly on those levels, so they're rougher than the peak. It's the total over all the ions that a collision gives, but leaves out excitation followed by autoionisation. Orbitals of like energies are listed together. Atoms beyond Ne have that basis uncontracted, and SBKJC core potentials, after Huo and Kim (Chem. Phys. Lett. 319, 576). Ionisation from those cores is left out.", "on_G₀W₀'s_levels": "The same sum, on ωB97X-D3(BJ)'s orbitals in that basis, with their binding energies from PySCF's G₀W₀ (density-fitted, by analytic continuation), and with no level moved. Each estimates a band of the photoelectron spectrum, without spin–orbit coupling, though beyond about 20 eV a real band often breaks up into satellites. Levels that DFT puts deeper than 40 eV only keep DFT's energies, and are marked so. A level's make-up is Löwdin's, in the free atoms' orbitals.", "dipole_and_polarisability": "ωB97M-V without its VV10 term, in PySCF, with all electrons in x2c-TZVPPall and diffuse functions. The polarisability is the electronic part alone, from the dipole in small static fields."}, "checks_against_measurements": ["On 13 measured peak cross sections of main-group molecules (etchants, CO2 and halides of Si, Ga, Ge and Sn), BEB on Hartree–Fock's levels is off by a mean of 1.54 Å² (20.6%), and it misses the limits that were set beforehand (20% in values, 50% in their differences, and 85% of those with the right sign). Its mean signed error is -9.8%, and its largest is 3.71 Å². Its differences between related molecules are 38% off, and 10 of the 11 that are clearly not zero have the right sign. On those 13, BEB on G₀W₀'s levels is off by 22.7%, and misses the limits too. On 7 more (alcohols, oxides of nitrogen and C2H2), which are too few to judge, the two are off by 12.5% and 20.6%, or 16.1% and 19.5% with a rough value for SiMe4.", "The rates, and the cross sections away from the peak, aren't checked.", "On 240 measured photoelectron bands up to 20 eV, of 50 small closed-shell molecules with no metal (matched in order), G₀W₀ is off by a mean of 0.24 eV (1.6%) and at most 1.0 eV, which passes the limit of 3% that was set beforehand. On 58 measured first bands of closed shells, many with heavy atoms, G₀W₀ is off by a mean of 0.15 eV (1.3%) and at most 0.5 eV, which passes the limit of 3% that was set beforehand. Radicals' aren't checked.", "On 16 measured polarisabilities (of hydrides, halides, three metallocenes and OsO4), ωB97M-V is off by a mean of 0.31 Å³ (3.6%), which passes the limit of 6% that was set beforehand, as do its trends. It had no case like this one, so this counts as unchecked."], "vertical_ionisation_energy_eV": {"ωB97M-V": 8.28, "PBE0-D3(BJ)": 8.07, "r²SCAN-D4": 7.95, "B2GP-PLYP-D3(BJ)": 8.22, "CCSD(T)": 8.37}, "Hartree–Fock_orbitals_[binding_eV,kinetic_eV,electrons]": [[8.9, 27.1, 2, "moved to the ionisation energy"], [10.3, 34.1, 2], [11.6, 28.1, 4], [13.9, 25.6, 2], [14.3, 26.3, 6], [14.6, 25.2, 8], [15.1, 23.9, 4], [15.5, 22.3, 2], [17.2, 18.8, 2], [24.6, 36.9, 4], [24.9, 33.0, 4], [26.1, 28.5, 2], [31.0, 349.0, 10], [122.2, 166.8, 6], [178.2, 88.6, 2], [304.7, 435.9, 10]], "BEB_cross_section_Å²": {"10 eV": 0.404, "12 eV": 1.14, "15 eV": 2.92, "20 eV": 8.05, "30 eV": 14.9, "50 eV": 20.4, "70 eV": 21.4, "100 eV": 20.6, "200 eV": 16.1, "500 eV": 9.48, "1000 eV": 5.79}, "its_peak": {"eV": 70, "Å²": 21.4}, "BEB_rate_coefficient_for_Maxwellian_electrons_m³_per_s": {"kT = 2 eV": {"value": 6.6e-16, "with_the_methods'_highest_and_lowest_ionisation_energies": [6.4e-16, 7.6e-16]}, "kT = 3 eV": {"value": 4.7e-15, "with_the_methods'_highest_and_lowest_ionisation_energies": [4.6e-15, 5.1e-15]}, "kT = 5 eV": {"value": 2.9e-14, "with_the_methods'_highest_and_lowest_ionisation_energies": [2.9e-14, 3.1e-14]}, "kT = 10 eV": {"value": 1.5e-13, "with_the_methods'_highest_and_lowest_ionisation_energies": [1.5e-13, 1.5e-13]}}, "on_G₀W₀'s_levels": {"G₀W₀_levels_[binding_eV,kinetic_eV,electrons,make-up]": [[8.5, 29.1, 2, "30% C 2p, 28% Si 3p"], [9.6, 36.6, 2, "72% C 2p"], [10.8, 28.7, 4, "68% C 2p"], [13.2, 27.3, 2, "56% C 2p, 22% H 1s"], [13.5, 27.0, 8, "58% C 2p, 38% H 1s"], [13.8, 25.7, 6, "59% C 2p, 34% H 1s"], [14.2, 24.2, 4, "59% C 2p, 34% H 1s"], [14.6, 22.4, 2, "56% C 2p, 27% H 1s"], [15.7, 19.7, 2, "44% C 2p, 25% Si 3s"], [21.4, 50.9, 2, "48% C 2s, 38% H 1s"], [21.7, 44.5, 2, "48% C 2s, 37% H 1s"], [21.9, 33.9, 4, "51% C 2s, 38% H 1s"], [22.8, 30.4, 2, "48% C 2s, 32% H 1s"], [25.2, 345.9, 10, "98% Ga 3d"], [104.4, 165.7, 6, "100% Ga 3p", "DFT's"], [155.3, 87.9, 2, "99% Ga 3s", "DFT's"], [278.8, 435.5, 10, "99% C 1s", "DFT's"]], "BEB_cross_section_Å²": {"10 eV": 0.366, "12 eV": 1.32, "15 eV": 3.82, "20 eV": 9.54, "30 eV": 17.2, "50 eV": 22.8, "70 eV": 23.7, "100 eV": 22.7, "200 eV": 17.7, "500 eV": 10.4, "1000 eV": 6.35}, "its_peak": {"eV": 68, "Å²": 23.7}, "BEB_rate_coefficient_for_Maxwellian_electrons_m³_per_s": {"kT = 2 eV": 7.4e-16, "kT = 3 eV": 5.6e-15, "kT = 5 eV": 3.5e-14, "kT = 10 eV": 1.7e-13}, "agreement": "Its first level, at 8.49 eV, is 3% above ωB97M-V's vertical ionisation energy. Its peak is 11% above that on Hartree–Fock's levels, and its rate at kT = 3 eV is 17% above theirs."}, "in_ωB97M-V": {"dipole_moment_D": 0.4, "mean_polarisability_Å³": 18.5}, "atoms_in_ωB97X-D3(BJ)_Å": "Ga 0.000 0.000 0.000; C -0.308 1.007 1.676; H -1.324 0.808 2.059; H 0.413 0.771 2.474; H -0.256 2.092 1.478; C -1.285 0.387 -1.456; H -1.245 1.459 -1.717; H -2.315 0.186 -1.117; H -1.104 -0.194 -2.373; C 3.209 -1.210 0.916; Si 1.780 -1.596 -0.247; C 1.135 -3.319 0.166; C 2.426 -1.621 -2.015; H 3.650 -0.224 0.698; H 2.874 -1.199 1.966; H 4.008 -1.965 0.823; H 0.309 -3.611 -0.502; H 1.937 -4.068 0.054; H 0.767 -3.376 1.203; H 3.215 -2.382 -2.135; H 1.619 -1.856 -2.728; H 2.852 -0.647 -2.303", "run_times": ["ωB97X-D3(BJ) relaxations of a neutral species, with its vibrations, and its single points in four functionals and with spin–orbit coupling, and its ions at that structure, its Hartree–Fock orbitals and its dipole in small fields, in PySCF (22 atoms): 934 s on 8 vCPUs (AMD EPYC).", "ωB97X-D3(BJ) single points of a neutral and its cation, with the neutral's Hartree–Fock orbitals and G0W0 levels, in PySCF (22 atoms): 161 s on 8 vCPUs (Intel Xeon)."]}